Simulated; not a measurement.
{"formula": "Ni5IrTe12", "space_group": "C2/m", "property": "electric field gradients and quadrupole couplings", "method": {"name": "r²SCAN+rVV10", "program": "our DFT code", "known_error": "These runs use's own PAW data, which differ from the ground state's."}, "notes": ["The gradients are for atoms at rest. Vzz is the tensor's principal value of largest size. A coupling is the size of eQVzz/h, for the isotope's tabulated quadrupole moment Q (Stone, IAEA, INDC(NDS)-0833, 2021). A site's number counts its element's sites in the structure's order.", "Spin–orbit coupling is left out, which can move the gradients at and beside Ir and Te. In our tests it moved some heavy elements' by next to nothing, and Bi's in Bi₂Se₃ by over half."], "values": {"sites": {"Ni1": {"Vzz_1e21_V_per_m2": 0.92, "asymmetry": 0.38, "isotope": "61Ni", "quadrupole_coupling_size_MHz": 3.62, "highest_NQR_line_MHz": 1.85}, "Ni2": {"Vzz_1e21_V_per_m2": 0.83, "asymmetry": 0.41, "isotope": "61Ni", "quadrupole_coupling_size_MHz": 3.26, "highest_NQR_line_MHz": 1.68}, "Ni3": {"Vzz_1e21_V_per_m2": 1.98, "asymmetry": 0.06, "isotope": "61Ni", "quadrupole_coupling_size_MHz": 7.76, "highest_NQR_line_MHz": 3.88}, "Ir": {"Vzz_1e21_V_per_m2": 9.85, "asymmetry": 0.05, "Vzz_axis": "at 60° to its shortest bond (to Te)", "isotope": "191Ir", "quadrupole_coupling_size_MHz": 194, "highest_NQR_line_MHz": 97.2}, "Te1": {"Vzz_1e21_V_per_m2": 11.6, "asymmetry": 0.38}, "Te2": {"Vzz_1e21_V_per_m2": 8.26, "asymmetry": 0.06}, "Te3": {"Vzz_1e21_V_per_m2": 11.0, "asymmetry": 0.38}, "Te4": {"Vzz_1e21_V_per_m2": 7.55, "asymmetry": 0.03}}}, "structure": {"cell": {"a": 6.648, "b": 11.532, "c": 11.405, "beta": 101.33}, "sites": [["Ni", "2a", 0, 0, 0], ["Ni", "4g", 0, 0.333, 0], ["Ni", "4h", 0, 0.1668, 0.5], ["Ir", "2d", 0, 0.5, 0.5], ["Te", "4i", 0.116, 0, 0.3817], ["Te", "4i", 0.2957, 0, 0.8841], ["Te", "8j", 0.1313, 0.328, 0.3815], ["Te", "8j", 0.2064, 0.1663, 0.1173]], "relaxed_in": "r²SCAN+rVV10", "starting_structure": "a guess, made by putting other elements into a known structure and scaling its cell"}, "ground_state": {"method": "r²SCAN+rVV10", "program": "our DFT code", "energy_above_hull_meV_per_atom": 11, "magnetic_order": "none"}, "notes_on_the_results": {"notes": ["By Löwdin's projections in our DFT code, Ir's d orbitals hold 8.14 electrons, and dxy + dx²−y² − (dxz + dyz)/2 − dz² is 0.00, with z along the axis of Vzz. These counts move charge from anions to cations, so they compare only between sites with like neighbours, and to about 0.03 electron. A positive imbalance makes Vzz more positive, but uneven p orbitals, which aren't counted, often outweigh it.", "The gradient at Ir is less sure than the known error says.", "The gradient at Ni1, Ni2 and Ni3 is less sure than the known error says. In our repeats of gradients over 0.3 × 10²¹ V/m² that passed our other checks, our DFT code's and VASP's sizes differed by over a quarter at 17 of 48 sites of Ni, against 4% of the sites of most other elements.", "At Ni1, Ni2, Ni3, Te1, Te2, Te3 and Te4, a coarser mesh of k-points may change the gradient by up to a quarter, or by 0.04 × 10²¹ V/m² where it is small."]}, "run_times": {"this_property": ["Our DFT code, r²SCAN+rVV10 single point with electric field gradients (18 atoms, 480 k-points): 2.1 min on 16 vCPUs (Intel Xeon).", "Our DFT code, r²SCAN+rVV10 single point with electric field gradients on a coarser k-mesh as a check (18 atoms, 245 k-points): 59 s on 16 vCPUs (Intel Xeon).", "Our DFT code, r²SCAN+rVV10 single point (18 atoms, 245 k-points): 80 s on 16 vCPUs (Intel Xeon).", "Together these used 71 vCPU-minutes."]}}